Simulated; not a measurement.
{"formula": "RbKPt2O4", "space_group": "Amm2", "property": "altermagnetism and spin splitting", "method": {"name": "r²SCAN", "program": "dft", "known_error": "Its classing of a given order agreed with a second analysis for all 137 antiferromagnets in our tests, so it is as sure as the calculated order and structure."}, "notes": ["These values belong to the calculated collinear order, which may well not be the real one, and another order would have others.", "The values leave out spin–orbit coupling.", "The remaining notes are on the crystal's structure and ground state.", "The magnetic orders were compared without spin–orbit coupling, which is strong on Pt, and can change which is lowest.", "r²SCAN can choose the wrong magnetic order, or give one to a crystal that really has none."], "caution": "The crystal's structure or ground state is in some doubt; see the notes after the results.", "values": {"is_altermagnet": false, "largest_spin_moment_within_a_sphere_μB": 0.39}, "structure": {"cell": {"a": 6.048, "b": 4.659, "c": 11.768}, "sites": [["Rb", "2a", 0, 0, 0], ["K", "2b", 0.5, 0, 0.3967], ["Pt", "2a", 0, 0, 0.7], ["Pt", "2b", 0.5, 0, 0.6946], ["O", "4c", 0.2481, 0, 0.59], ["O", "4c", 0.2582, 0, 0.8041]], "relaxed_in": "r²SCAN", "starting_structure": "a calculated one from the Open Quantum Materials Database"}, "ground_state": {"method": "r²SCAN", "program": "dft", "energy_above_hull_meV_per_atom": 33, "magnetic_order": "antiferromagnetic"}, "notes_on_the_results": {"notes": ["In the calculated order, spins are opposed in all of the Pt2–Pt2 pairs at 4.66 Å and in all at 6.05 Å. An element's sites are numbered as they come in the structure. The real crystal's pattern can be another.", "It isn't an altermagnet, since a translation takes one spin's atoms to the other's, which makes the two spins' bands the same at every k-point. None of the orders that were searched is one.", "The remaining notes are on the crystal's structure and ground state.", "A non-collinear magnetic order, of which none was calculated, is likely to be lower.", "Without a U, the gap in r²SCAN of a compound with moments on an open d shell can be several times too narrow."]}}